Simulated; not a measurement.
{"formula": "Gd2Mo2C3", "space_group": "C2/m", "property": "surface energy and work function", "of": {"face": "(1 0 0)", "termination": "half a plane of C, with Gd at 1.18 Å beneath it as cut"}, "method": {"name": "r²SCAN on a slab", "program": "dft", "known_error": "In our r²SCAN tests on four faces of Fe and Ni, work functions were 0.25 to 1.0 eV too low, and Fe's mean surface energy matched measurement; other magnets' are untested."}, "notes": ["The slab was started in the crystal's magnetic order, and no other was tried at the face.", "The surface stress is rough: in our test on one face of a metal, it went from 0.8 to 1.9 N/m with the mesh and the thickness.", "The moments are sizes, for each element's outermost atoms, however deep those lie. Each is within a sphere whose radius is about 0.4 of its atom's shortest bond, so a change in that bond at the face changes the value by that alone.", "The cut leaves half of one plane on each side, and a face that ends in a whole plane can have very different values.", "The cut breaks 20.6 Gd–Mo (3.39 Å), 10.3 Gd–C (2.58 Å), 5.1 Gd–Gd (3.55 Å) and 5.1 Mo–C (2.06 Å) bonds per nm², for the two new faces together.", "The slab is bare and stoichiometric. A learned potential (PET-OMat, with Tb for Gd) chose its cut and starting positions, from which r²SCAN relaxed it. A reconstruction may have been missed, and no other thickness was tried.", "The remaining notes are on the crystal's structure and ground state.", "r²SCAN can choose the wrong magnetic order in a metal."], "caution": "The crystal's structure or ground state is in some doubt; see the notes after the results.", "structure": {"cell": {"a": 11.896, "b": 3.365, "c": 5.773, "beta": 113.6}, "sites": [["Gd", "4i", 0.3917, 0, 0.1809], ["Mo", "4i", 0.1587, 0, 0.3238], ["C", "2a", 0, 0, 0], ["C", "4i", 0.2497, 0, 0.73]], "relaxed_in": "r²SCAN", "starting_structure": "a measured one from the Crystallography Open Database", "slab": {"atoms": 28, "thickness_A": 10.9, "surface_cell": {"a": 3.36, "b": 11.55, "gamma": 90.0}}}, "values": {"surface_energy_J_per_m2": 2.16, "work_function_eV": 4.03, "tensile_surface_stress_averaged_over_directions_N_per_m": 0.0, "outer_atoms_move_out_from_slab_middle_A": {"C": -0.29}, "moment_within_spheres_of_topmost_atoms_μB": {"Gd": 6.97}, "their_moment_within_spheres_in_the_crystal_μB": {"Gd": 6.96}}, "ground_state": {"method": "r²SCAN", "program": "dft", "energy_above_hull_meV_per_atom": 0, "magnetic_order": "antiferromagnetic"}, "notes_on_the_results": {"notes": ["Another cut of this face gives 2.21 J/m², as the mean of its two sides.", "The remaining notes are on the crystal's structure and ground state.", "Learned potentials relaxed some other structures of this formula and put them higher, and DFT didn't calculate them, so one may still be lower."]}, "run_times": {"this_property": ["The learned potential PET-OMat, first guess at the structure, which DFT may not use (14 atoms): 9 s on 4 vCPUs (Intel Xeon).", "The learned potential PET-OMat, screening and relaxations of candidate slabs, 4 runs: from 30 s (at most 96 atoms, 1 face) to 3.7 min (at most 96 atoms, 13 faces) on 16 vCPUs (AMD EPYC), summing to 6.5 min.", "r²SCAN relaxation in a fixed cell, 4 runs (spin-polarised, cell with vacuum, 6 steps): from 40 s (14 atoms, 66 k-points) to 2.8 min (28 atoms, 44 k-points) on 16 vCPUs, summing to 8.0 min.", "r²SCAN single point, 7 runs (spin-polarised): from 26 s (14 atoms, 153 k-points, cell with vacuum) to 7.9 min (70 atoms, 42 k-points, cell with vacuum) on 16 vCPUs, summing to 15 min.", "Together these used 7.9 vCPU-hours.", "These runs were for 4 cuts of its faces together."]}}